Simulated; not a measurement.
{"formula": "YCo2Sb2", "space_group": "I4/mmm", "property": "Bader charges", "method": {"name": "r²SCAN, with Bader's analysis of the density", "program": "our DFT code", "known_error": "In our tests on over 100 crystals, our DFT code's and VASP's mean charges of an element differed by 0.01 e in the median, and by about 0.3 e at most, in perchlorates, where our DFT code's match a calculation with all the electrons."}, "notes": ["A Bader charge is not an oxidation state: in a salt it's usually smaller, and in an alloy it also counts how the atoms share the space.", "Our own script averages the atoms' charges, and gives any maximum of the density on a bond between two like atoms of a non-metal or metalloid to those atoms.", "Electrons between the atoms, as in an electride, count as an atom's unless the density has a maximum there.", "The values leave out spin–orbit coupling.", "The remaining notes are on the crystal's structure and ground state.", "r²SCAN puts the magnetic metals Cr, Fe and Co too low in energy beside many of their compounds, so one that has been made can seem unstable, most of all where that element is among its competing phases.", "r²SCAN can give a metal moments that are too large, or that the real one lacks, and can choose the wrong order."], "caution": "The crystal's structure or ground state is in some doubt; see the notes after the results.", "values": {"mean_charges_e": {"Y": 1.7, "Co": -0.28, "Sb": -0.57}, "mean_basin_volumes_Å3": {"Y": 16.9, "Co": 14.8, "Sb": 25.0}}, "structure": {"cell": {"a": 4.254, "c": 10.653}, "sites": [["Y", "2a", 0, 0, 0], ["Co", "4d", 0, 0.5, 0.25], ["Sb", "4e", 0, 0, 0.366]], "relaxed_in": "r²SCAN", "starting_structure": "a guess, made by putting other elements into a known structure and scaling its cell"}, "ground_state": {"method": "r²SCAN", "program": "our DFT code", "energy_above_hull_meV_per_atom": 239, "magnetic_order": "ferromagnetic", "kind_of_order_is_decided_in_this_method": false}, "notes_on_the_results": {"notes": ["The remaining notes are on the crystal's structure and ground state.", "The magnetic order is undecided, since the lowest states are too close to rank with confidence."]}, "run_times": {"this_property": ["Our DFT code, r²SCAN single point with Bader charges (5 atoms, 864 k-points, spin-polarised): 37 s on 4 vCPUs (AMD EPYC)."]}}